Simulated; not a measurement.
{"formula": "Ca6Al7O16", "space_group": "I-43d", "property": "core-level shift in X-ray photoemission", "of": {"line": "Ca 2p", "reference": "calcium, in space group 225"}, "method": {"name": "r²SCAN without spin–orbit coupling, with a core electron lifted to the Fermi level on one atom in a supercell of 58 atoms, and the valence electrons relaxed (ΔSCF). Our own script subtracts the reference crystal's result", "program": "VASP 6.6.1", "known_error": "In our tests on 43 lines of metals it missed the measured shifts by 0.3 eV on average, and Pd's and Pt's in intermetallics were about 0.6 too high."}, "notes": ["A positive shift is a higher binding energy than the reference's. The initial-state part is from the level's depth in the ground state, and the screening part is positive where the hole is screened less well than in the reference. Satellites, vibrations and surfaces are left out.", "The level's depth is from the crystal's own cell, and the screening part from two runs of the supercell with the same settings, with the hole and without. There the hole's atom is a species of its own, and the others may have softer PAW files.", "The reference was calculated at its measured structure."], "values": {"binding_energy_from_the_fermi_level_eV": 346.99, "binding_energy_shift_eV": 0.79, "initial_state_part_eV": -0.14, "screening_part_eV": 0.94, "counted_from": "the Fermi level", "reference_counted_from": "the Fermi level"}, "structure": {"cell": {"a": 11.996}, "sites": [["Ca", "24d", 0.1119, 0, 0.25], ["Al", "12a", 0.375, 0, 0.25], ["Al", "16c", 0.233, 0.233, 0.233], ["O", "16c", 0.0661, 0.0661, 0.0661], ["O", "48e", 0.0353, 0.0558, 0.65]], "relaxed_in": "r²SCAN", "starting_structure": "a calculated one from the Materials Project"}, "ground_state": {"method": "r²SCAN", "program": "our DFT code", "energy_above_hull_meV_per_atom": 0, "magnetic_order": "none"}, "notes_on_the_results": {"notes": ["The remaining notes are on the crystal's structure and ground state.", "The ground state's Fermi level lies about 0.9 eV above a gap of about 4.0 eV, with 2 electrons between them for every 58 atoms."]}, "run_times": {"this_property": ["VASP, r²SCAN ground state with its core levels, 2 runs: 11 s (1 atom, 17×17×17 k-mesh) and 15 min (58 atoms, 5×5×5 k-mesh) on 16 vCPUs.", "VASP, r²SCAN ΔSCF core-level binding energy from a ground state and a core-hole run, 2 runs (3×3×3 k-mesh): 15 min (27 atoms) and 23 min (58 atoms) on 16 vCPUs (AMD EPYC).", "Together these used 14 vCPU-hours.", "Its runs, timed or not, include those on its reference."]}}